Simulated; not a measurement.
{"formula": "FeNiP", "space_group": "I-4m2", "property": "orbital make-up of the electronic states", "method": {"name": "r²SCAN, with Löwdin's projections of the states", "program": "our DFT code", "known_error": "In our tests on 61 crystals, our DFT code and VASP agreed within 0.05 eV on a centre and 1 point on a share nine times in ten, but another choice of orbitals often changes a share by 10 to 60% of itself, and typically moves a centre by 0.1 eV, or by 0.3 for an early metal's d and 0.7 for a metal's p."}, "notes": ["Our DFT code projects the states on free atoms' orbitals, made orthogonal by Löwdin's method, and our own script averages over energy, so counts and shares are approximate.", "A shell's centre is the mean energy of the middle 80% of its filled states, over all its element's atoms, and its marks are the means around their 10% and 90% points. Its count includes its share of the bonds, so a formally empty shell has one too.", "Energies are from the Fermi level, and states are counted down to −12 eV, or −17 for P 3p. A shell may have gaps between its marks, so its centre is a mean and needn't be a level. Weight in a distant band can pull a mark far out, and the centre too.", "Densities of states are of both spins, and are converged to about 5%, except beside narrow peaks and in dips. Those at the Fermi level are averaged over about 0.1 eV, so beside a steep edge they take in its tail.", "The rest of the states lies in shells that aren't named, such as most elements' outer s, or in no orbital, as between the atoms. Most metals' empty p shells aren't projected on, so their neighbours' counts and shares take in part of that weight.", "The remaining notes are on the crystal's structure and ground state.", "r²SCAN puts the magnetic metals Cr, Fe and Co too low in energy beside many of their compounds, so one that has been made can seem unstable, most of all where that element is among its competing phases.", "r²SCAN can give a metal moments that are too large, or that the real one lacks, and can choose the wrong order."], "caution": "The crystal's structure or ground state is in some doubt; see the notes after the results.", "structure": {"cell": {"a": 3.658, "c": 5.421}, "sites": [["Fe", "2a", 0, 0, 0], ["Ni", "2b", 0, 0, 0.5], ["P", "2c", 0, 0.5, 0.25]], "relaxed_in": "r²SCAN", "starting_structure": "a calculated one from the Open Quantum Materials Database"}, "values": {"filled_shells": {"Fe 3d": {"electrons_per_atom": 6.8, "centre_eV": -2.58, "lower_mark_eV": -5.2, "upper_mark_eV": -0.6}, "Ni 3d": {"electrons_per_atom": 8.8, "centre_eV": -2.36, "lower_mark_eV": -4.5, "upper_mark_eV": -1.0}, "P 3p": {"electrons_per_atom": 3.9, "centre_eV": -5.48, "lower_mark_eV": -7.2, "upper_mark_eV": -2.3}}, "states_at_the_fermi_level_per_eV_per_atom": 0.45, "mean_states_per_eV_per_atom_in_ranges_from_the_fermi_level": {"−1.5 to 0 eV": 0.98, "−0.3 to 0 eV": 0.56, "0 to 0.3 eV": 0.46, "0 to 1.5 eV": 0.6}, "shares_at_the_fermi_level_percent": {"Fe 3d": 52, "Ni 3d": 29, "P 3p": 12, "the rest": 7}, "states_at_the_fermi_level_per_eV_per_atom_of_its_element": {"Fe 3d": 0.71, "Ni 3d": 0.39, "P 3p": 0.16}}, "ground_state": {"method": "r²SCAN", "program": "our DFT code", "energy_above_hull_meV_per_atom": 50, "magnetic_order": "antiferromagnetic"}, "notes_on_the_results": {"notes": ["Within 1.5 eV of the Fermi level the density of states, per eV and atom and averaged over about 0.1 eV, is highest (1.57) at −1.40 eV. It stays above half of that from −2.98 to −0.88 eV, which reaches beyond those 1.5 eV. Within 1.5 eV of the Fermi level it is lowest (0.40) at +0.10 eV.", "The remaining notes are on the crystal's structure and ground state.", "The crystal's relaxation began in space group F-43m with 3 atoms in the primitive cell, and didn't keep that symmetry.", "The crystal lies 50 meV per atom above another structure of this formula, one built by analogy with a form of FeCoP, in space group Pnma.", "Another structure of this formula, one from the Materials Project in space group P-62m, lies 39 meV per atom below the crystal."]}, "run_times": {"this_property": ["Our DFT code, r²SCAN single point with density of states (6 atoms, 700 k-points, 3,888-point k-mesh for the density of states, spin-polarised): 37 s on 16 vCPUs (AMD EPYC)."]}}